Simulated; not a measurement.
{"formula": "CaPuV2O8", "space_group": "I-4m2", "property": "relaxed structure and formation energy", "method": {"name": "r²SCAN", "program": "dft", "known_error": "On compounds of Pa to Cm in our tests, with or without rVV10, it missed over 50 measured formation enthalpies by 0.07 to 0.08 eV per atom and 147 volumes by 2.2% on average."}, "notes": ["A learned potential took the relaxation's first steps, and DFT finished it. No distortion of lower symmetry was looked for, except any that an order of spins or orbitals brings, so the crystal may be unstable against one.", "The values with spin–orbit coupling rest on a further run, with no atom moved and the spins started along c. All the others leave it out. With Pa to Cm we haven't tested the coupling's effect on the formation energy against measurement, and it can differ much between functionals and between programs.", "The hull is built from a list of measured and predicted phases of these elements, in the same method. Most of those were relaxed by a learned potential and then loosely by DFT, which in a few left the potential's cell as it was.", "In our tests the cohesive energies of 22 transition metals missed by 0.4 eV per atom on average, and a compound carries its elements' errors in proportion.", "In our tests the cohesive energies of Th to Cm missed by up to 1 eV per atom.", "The density takes Pu's mass number as 244.", "A label such as V1 counts that element's sites, in the structure's order.", "Our list of phases has no other structure of this formula, so none was compared.", "A partly filled 5f shell has several states in r²SCAN, and a calculation can end in one that is up to 0.1 eV per atom above the lowest, with another gap and another ranking of the magnetic orders.", "The moments on plutonium are the spins alone, without the orbital moment, which opposes the spin and is usually as large or larger. The real moments on plutonium, and their order, may be quite different, or they may vanish.", "Plutonium has no stable isotope, so this crystal is radioactive.", "r²SCAN can choose the wrong magnetic order, or give one to a crystal that really has none."], "caution": "Some of these results are doubtful; see the notes after them.", "values": {"formation_energy_eV_per_atom": -3.04, "energy_above_hull_meV_per_atom": 0, "cohesive_energy_eV_per_atom": 6.16, "band_gap_eV": 1.57, "gap_is_direct": false, "least_direct_gap_eV": 1.65, "density_g_per_cm3": 5.24, "volume_Å3_per_atom": 13.59, "magnetic_order": "ferromagnetic", "kind_of_order_is_decided_in_this_method": false, "net_moment_μB_per_formula_unit": 4.0, "formation_energy_with_spin_orbit_eV_per_atom": -3.052, "band_gap_with_spin_orbit_eV": 1.48, "dimensions_of_bonding": 3, "is_polar": false, "nearest_neighbours_Å": {"V–O": 1.71, "Pu–O": 2.31, "Ca–O": 2.36}, "neighbours": {"Ca": "8 O (4 at 2.36 and 4 at 2.50 Å)", "Pu": "8 O (4 at 2.31 and 4 at 2.40 Å) [distorted PuO₈ triangular dodecahedron]", "V1": "4 O at 1.71 Å [VO₄ tetrahedron, angles 104 to 112°]", "V2": "4 O at 1.71 Å [VO₄ tetrahedron, angles 97 to 116°]", "O1": "1 V at 1.71 Å, 1 Pu at 2.31 Å and 1 Ca at 2.50 Å", "O2": "1 V at 1.71 Å, 1 Ca at 2.36 Å and 1 Pu at 2.40 Å"}, "shortest_distances_of_other_pairs_Å": {"Ca–V": 3.15, "Pu–V": 3.15, "Ca–Pu": 3.93, "V–V": 3.93}, "lowest_mixture_of_other_formulas": [{"formula": "CaV2O6", "space_group": "C2/m", "share_of_atoms": 0.75, "formation_energy_eV_per_atom": -2.817, "structure_is_from": "the Materials Project"}, {"formula": "PuO2", "space_group": "Fm-3m", "share_of_atoms": 0.25, "formation_energy_eV_per_atom": -3.581, "structure_is_from": "the Materials Project"}], "energy_above_that_mixture_meV_per_atom": -32}, "structure": {"cell": {"a": 7.189, "c": 6.31}, "sites": [["Ca", "2a", 0, 0, 0], ["Pu", "2c", 0, 0.5, 0.25], ["V", "2b", 0, 0, 0.5], ["V", "2d", 0, 0.5, 0.75], ["O", "8i", 0.1875, 0, 0.6666], ["O", "8i", 0.3216, 0, 0.0713]], "relaxed_in": "r²SCAN", "before_relaxation": {"source": "a calculated one from the Alexandria database", "space_group": "I-4m2", "cell": {"a": 7.26, "c": 6.385}, "sites": [["Ca", "2a", 0, 0, 0], ["Pu", "2c", 0, 0.5, 0.25], ["V", "2b", 0, 0, 0.5], ["V", "2d", 0, 0.5, 0.75], ["O", "8i", 0.1894, 0, 0.6684], ["O", "8i", 0.321, 0, 0.0687]]}}, "notes_on_the_results": {"notes": ["Another state ties with parallel spins, which are shown by convention.", "Through its 8 O, Ca shares edges with 4 Pu and 2 V, and corners with 4 V. Through its 8 O, Pu shares edges with 4 Ca and 2 V, and corners with 4 V. Through its 4 O, V1 shares edges with 2 Ca, and corners with 4 Pu. Through its 4 O, V2 shares edges with 2 Pu, and corners with 4 Ca.", "The formation energy is relative to fcc Ca, distorted δ-Pu (not its usual form, antiferromagnetic in r²SCAN, unlike the real metal), bcc V and O₂ molecules.", "The relaxed crystal is itself among the listed phases, one built by analogy with a form of CaCeV₂O₈.", "The magnetic order is undecided, since the lowest states are too close to rank with confidence.", "The gap depends on the order: in r²SCAN and on the same k-points, another state, with opposed spins and no net moment, has a gap that is 0.10 eV wider.", "A distortion to a lower symmetry strains the crystal by up to 0.2% and shifts atoms by up to 0.04 Å, which is averaged out in the structure that is given. Before that averaging, Pu has 8 O at 2.26 to 2.41 Å.", "The band gap is indirect, from the zone-boundary point k = (0.5, 0.5, 0) to Γ. Both edges of the gap belong to the majority spin. The least direct gap within one spin lies at the zone-boundary point k = (0.5, 0.5, 0). r²SCAN puts the filled 5f levels of plutonium too high and the empty ones too low, so the real gap may be much wider than r²SCAN's, as it was by 1.5 to 2 eV in our tests of three dioxides. Here k is in the reciprocal axes of the conventional cell."]}, "run_times": {"relaxation_and_ground_state": ["The learned potential PET-OMat, first guess at the structure, which DFT may not use (12 atoms): 7 s on 4 vCPUs (Intel Xeon).", "r²SCAN single point, 13 runs (12 atoms, spin-polarised): from 19 s (4×4×4 k-mesh) to 2.2 min (256 k-points) on 4 vCPUs (Intel Xeon), summing to 9.8 min.", "r²SCAN single point, 12 runs (spin-polarised): from 15 s (24 atoms, 96 k-points, light settings) to 2.6 min (24 atoms, 128 k-points) on 16 vCPUs (Intel Xeon), summing to 10 min.", "r²SCAN relaxation, 3 runs (spin-polarised): from 69 s (12 atoms, 256 k-points, 6 steps) to 2.7 min (24 atoms, 30 k-points, 8 steps) on 16 vCPUs (Intel Xeon), summing to 5.3 min.", "r²SCAN single point with band energies, 3 runs (12 atoms, 256 k-points, spin-polarised): from 53 s (bands at 43 k-points) to 68 s (bands at 15 k-points) on 16 vCPUs (Intel Xeon), summing to 3.0 min.", "r²SCAN single point with band energies (12 atoms, 32 k-points, bands at 15 k-points, spin-polarised): 33 s on 4 vCPUs (Intel Xeon).", "r²SCAN+SOC single point with band energies (12 atoms, 32 k-points, bands at 15 k-points): 48 s on 16 vCPUs (Intel Xeon).", "Together these used 5.9 vCPU-hours."]}}